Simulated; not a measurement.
{"formula": "C5H18N2O21Se6V3", "space_group": "P1", "property": "refractive index and optical absorption", "method": {"name": "r²SCAN+U+rVV10 by independent particles, moved to HSE06's gap, without excitons, local fields, phonons or spin–orbit coupling", "program": "dft", "known_error": "We have no test on magnets, and in our tests on 54 other crystals with direct gaps over 1.2 eV, it missed the refractive index measured below the gap by 3% on average."}, "notes": ["In a magnet one shift for all transitions is crude, and those within an ion's own shell, which colour many such crystals, are missing.", "The onsets share the error of HSE06's gap. In our tests on seven magnetic oxides of Ti or V, HSE06's gap was 0.9 to 2.2 eV wider than the measured one.", "Coordinates of k are in the reciprocal axes of the conventional cell.", "The remaining notes are on the crystal's structure and ground state.", "r²SCAN+U+rVV10 can choose the wrong magnetic order, or give one to a crystal that really has none.", "A U can give moments to a compound with one d electron that really has none, as it does the metal SrVO₃, and VO₂, whose ions really pair."], "caution": "Some of these results are doubtful; see the notes after them.", "values": {"refractive_index_at_long_wavelengths": 1.78, "electronic_permittivity": 3.18, "refractive_index_at_589_nm": 1.81, "refractive_index_at_589_nm_by_polarisation": {"at 47° from a": 1.77, "at 44° from b": 1.82, "at 45° from c": 1.84}, "birefringence_at_long_wavelengths": 0.069, "birefringence_at_589_nm": 0.073, "abbe_number": 41, "onset_of_direct_absorption_at_1_per_μm_eV": 5.15, "onset_above_band_gap_eV": 1.27, "onset_of_direct_absorption_at_10_per_μm_eV": 6.14, "direct_absorption_at_589_nm_per_μm": 0, "efficiency_of_an_ideal_solar_cell_0.5_μm_thick_by_direct_absorption_percent": 0.0}, "structure": {"cell": {"a": 7.931, "b": 8.846, "c": 9.074, "alpha": 94.06, "beta": 108.4, "gamma": 103}, "sites": [["N", "1a", -0.0011, 0.0005, 0.0004], ["N", "1a", 0.0796, 0.7396, 0.1537], ["H", "1a", 0.0261, 0.6494, 0.0586], ["H", "1a", 0.0476, 0.0921, 0.0933], ["H", "1a", 0.1051, 0.0651, 0.6062], ["H", "1a", 0.1004, 0.8523, 0.8793], ["H", "1a", 0.1181, 0.1423, 0.3866], ["H", "1a", 0.1338, 0.6924, 0.2528], ["H", "1a", 0.2597, 0.0334, 0.9787], ["H", "1a", 0.2935, 0.9464, 0.238], ["H", "1a", 0.3306, 0.8022, 0.1135], ["H", "1a", 0.5812, 0.8599, 0.0377], ["H", "1a", 0.6556, 1.0169, 0.9422], ["H", "1a", 0.7469, 0.0339, 0.1505], ["H", "1a", 0.7922, 0.7909, 0.9183], ["H", "1a", 0.8191, 0.7094, 0.1773], ["H", "1a", 0.9206, 0.6752, 0.5614], ["H", "1a", 0.8938, 0.5923, 0.7787], ["H", "1a", 0.9449, 0.045, 0.8993], ["H", "1a", 0.9803, 0.8893, 0.2756], ["V", "1a", 0.2678, 0.6151, 0.5808], ["V", "1a", 0.5027, 0.4321, 0.081], ["V", "1a", 0.7549, 0.1266, 0.5817], ["C", "1a", 0.1533, 0.936, 0.9877], ["C", "1a", 0.2296, 0.8611, 0.1304], ["C", "1a", 0.6983, 0.9534, 0.0401], ["C", "1a", 0.8468, 0.8788, 0.024], ["C", "1a", 0.9265, 0.8052, 0.1675], ["O", "1a", 0.026, 0.1542, 0.7069], ["O", "1a", 0.1065, 0.1985, 0.2951], ["O", "1a", 0.1474, 0.0147, 0.5242], ["O", "1a", 0.2156, 0.388, 0.6109], ["O", "1a", 0.2513, 0.5103, 0.346], ["O", "1a", 0.2605, 0.6955, 0.742], ["O", "1a", 0.3059, 0.3131, 0.1459], ["O", "1a", 0.3213, 0.8127, 0.4848], ["O", "1a", 0.3618, 0.2924, 0.8757], ["O", "1a", 0.471, 0.6005, 0.0516], ["O", "1a", 0.4831, 0.1129, 0.5266], ["O", "1a", 0.5395, 0.6283, 0.6372], ["O", "1a", 0.6546, 0.4629, 0.3052], ["O", "1a", 0.7034, 0.9276, 0.6745], ["O", "1a", 0.7199, 0.4092, 0.0313], ["O", "1a", 0.7571, 0.0519, 0.4161], ["O", "1a", 0.7731, 0.2283, 0.818], ["O", "1a", 0.8107, 0.3545, 0.5549], ["O", "1a", 0.8756, 0.7224, 0.6428], ["O", "1a", 0.9085, 0.5388, 0.8724], ["O", "1a", 0.9973, 0.5864, 0.4552], ["Se", "1a", 0.1659, 0.3434, 0.775], ["Se", "1a", 0.3195, 0.3458, 0.3382], ["Se", "1a", 0.3665, 0.9815, 0.6095], ["Se", "1a", 0.6574, 0.7564, 0.5526], ["Se", "1a", 0.6994, 0.3878, 0.8366], ["Se", "1a", 0.8486, 0.4018, 0.3867]], "relaxed_in": "r²SCAN+U+rVV10 (U = 1 eV on V)", "starting_structure": "a measured one from the Crystallography Open Database"}, "ground_state": {"method": "r²SCAN+U+rVV10", "program": "dft", "energy_above_hull_meV_per_atom": 268, "magnetic_order": "ferromagnetic", "kind_of_order_is_decided_in_this_method": false}, "notes_on_the_results": {"notes": ["Every transition is moved up by 1.57 eV, which makes the least direct gap 3.88 eV, as in HSE06. That is also its band gap.", "The transition across r²SCAN+U+rVV10's least direct gap, at the zone-boundary point k = (0.5, −0.5, 0), is forbidden or nearly so: its Kane energy 2|p|²/m is under 0.01 eV. The first transition at that point whose mean Kane energy is 1 eV or more lies 2.81 eV higher.", "Direct absorption that is under 1 per μm, but can still matter in a thick piece, begins at the least direct gap of 3.88 eV.", "Some polarisation reaches 1 per μm at 3.91 eV, but from 4.20 to 4.52 eV none does, and only at 5.38 eV do they all. The first polarisation lies at 46° from c and the last at 18° from b, 33° apart. In between, the strongest absorption falls back to 0.09 per μm, at 4.87 eV.", "Up to 11 eV, the mean ε₂, smoothed by 0.1 eV, has a peak of 4.1 at 8.4 eV.", "A weaker band lies below the main absorption, and the onset at 1 per μm may be either's.", "The remaining notes are on the crystal's structure and ground state.", "The magnetic order is undecided, since the lowest states are too close to rank with confidence."]}, "run_times": {"this_property": ["HSE06 single point with band energies (55 atoms, 18 k-points, bands at 6 k-points, spin-polarised): 1.9 min on 32 vCPUs (AMD EPYC).", "r²SCAN+U+rVV10 single point with independent-particle optics (55 atoms, 80 k-points, 309 bands, k·p interpolation between the k-points, spin-polarised): 6.3 min on 16 vCPUs (AMD EPYC).", "r²SCAN+U+rVV10 single point with independent-particle optics (55 atoms, 80 k-points, 1 k-point for the optics, 88 empty bands, spin-polarised): 5.6 min on 16 vCPUs (AMD EPYC).", "Together these used 4.2 vCPU-hours."]}}